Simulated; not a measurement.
{"formula": "ZrF4", "space_group": "C2/c", "property": "orbital make-up of the electronic states", "method": {"name": "r²SCAN, with Löwdin's projections of the states", "program": "our DFT code", "known_error": "In our tests on 61 crystals, our DFT code and VASP agreed within 0.05 eV on a centre and 1 point on a share nine times in ten, but another choice of orbitals often changes a share by 10 to 60% of itself, and typically moves a centre by 0.1 eV, or by 0.3 for an early metal's d and 0.7 for a metal's p."}, "notes": ["Our DFT code projects the states on free atoms' orbitals, made orthogonal by Löwdin's method, and our own script averages over energy, so counts and shares are approximate.", "A shell's centre is the mean energy of the middle 80% of its filled states, over all its element's atoms, and its marks are the means around their 10% and 90% points. Its count includes its share of the bonds, so a formally empty shell has one too.", "What a shell has below the lowest energy that is counted, as in the 2s bands of N, O and F, is left out, so its count can be short.", "Energies are from the valence-band top, and states are counted down to −12 eV. A shell may have gaps between its marks, so its centre is a mean and needn't be a level. Weight in a distant band can pull a mark far out, and the centre too.", "The shares of the highest filled and the lowest empty state are means over any states that are degenerate with them. Those within 0.3 eV can differ, since a flatter band nearby can outweigh that state.", "The rest of the states lies in shells that aren't named, such as most elements' outer s, or in no orbital, as between the atoms. Most metals' empty p shells aren't projected on, so their neighbours' counts and shares take in part of that weight.", "The remaining notes are on the crystal's structure and ground state.", "A real form can lie above another if it is made at high pressure or temperature. DFT can also misrank two forms, as r²SCAN puts rutile above anatase, and hcp Co above bcc.", "The gap of a halide in r²SCAN is typically 25 to 35% too narrow, by our tests."], "values": {"filled_shells": {"Zr 4d": {"electrons_per_atom": 1.4, "centre_eV": -3.42, "lower_mark_eV": -4.2, "upper_mark_eV": -1.9}, "F 2p": {"electrons_per_atom": 5.5, "centre_eV": -1.92, "lower_mark_eV": -3.8, "upper_mark_eV": -0.4}}, "shares_within_0.3_eV_of_the_valence_band_top_percent": {"F 2p": 99, "Zr 4d": 1}, "shares_within_0.3_eV_of_the_conduction_band_bottom_percent": {"Zr 4d": 91, "F 2p": 5, "the rest": 3}, "shares_of_the_highest_filled_state_percent": {"F 2p": 99}, "shares_of_the_lowest_empty_state_percent": {"Zr 4d": 93, "F 2p": 4, "the rest": 3}}, "structure": {"cell": {"a": 11.826, "b": 9.976, "c": 7.729, "beta": 126.15}, "sites": [["Zr", "4e", 0, 0.214, 0.25], ["Zr", "8f", 0.2053, 0.4287, 0.8328], ["F", "4c", 0.25, 0.25, 0], ["F", "4e", 0, 0.6068, 0.25], ["F", "8f", 0.1095, 0.2925, 0.5754], ["F", "8f", 0.1172, 0.0541, 0.4556], ["F", "8f", 0.1183, 0.3794, 0.2827], ["F", "8f", 0.1232, 0.1534, 0.1502], ["F", "8f", 0.2121, 0.4707, 0.1063]], "relaxed_in": "r²SCAN", "starting_structure": "a calculated one from the Materials Project"}, "ground_state": {"method": "r²SCAN", "program": "our DFT code", "energy_above_hull_meV_per_atom": 6, "magnetic_order": "none"}, "notes_on_the_results": {"notes": ["The remaining notes are on the crystal's structure and ground state.", "The crystal lies 6 meV per atom above another structure of this formula, a measured one (COD 2019609) in space group P2_1/c."]}, "run_times": {"this_property": ["Our DFT code, r²SCAN single point with density of states (30 atoms, 4×4×4 k-mesh, 576-point k-mesh for the density of states): 68 s on 16 vCPUs (AMD EPYC)."]}}